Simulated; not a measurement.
{"material": "amorphous Si₃₁As₁₉Se₃₇Te₁₃", "nominal_atomic_percent": {"As": 19.0, "Se": 37.0, "Si": 31.0, "Te": 13.0}, "how_its_cells_were_made": "A learned potential (a NEP) cooled 6 melts of about 100 atoms (starting temperature 1200 K) at 0.7 K/ps, under 0.3 GPa, and another, PET-MAD, annealed them. VASP, in r²SCAN+rVV10 without spin, then relaxed each glass's atoms and volume at 0 K. The melts were cooled under a load, which was chosen to bring six trial glasses near their measured densities. So fast a quench leaves more disorder than a real glass has, and the composition may really crystallise or unmix.", "cells": 6, "density": {"method": "The volume that VASP's r²SCAN+rVV10 gave after the learned potential's quench.", "known_error": "It was about 4% under the measured density in 32 chalcogenide glasses and films.", "g_per_cm3": 3.76}, "thermal_conductivity": {"method": "Calculated by the harmonic theory of Allen and Feldman, in r²SCAN+rVV10 without spin, by our plane-wave PAW DFT code. That relaxed each cell's atoms again at its volume, to 0.003 eV/Å, and found its force constants by perturbation theory, at 300 eV and Γ. They were interpolated to 4×4×4 wavevectors, with the long-ranged forces of the Born charges. A mode's diffusivity sums its couplings to the others by the heat flux, and we gave that sum's delta function a Gaussian's standard deviation of 0.48 to 0.51 meV, which is four spacings of the lower half of the modes. The modes have Bose–Einstein statistics, and the structure is frozen at every temperature. Anharmonicity, the long free paths of sound waves, any electrons' heat and a film's interfaces are left out.", "known_error": "It usually reads low, and it failed its check on changes. For about 35 chalcogenide glasses and films at room temperature, it gave a median of about 0.75 of the measured value, and 0.6 to 1.15 for eight in ten. Most bulk selenides read about 0.7, as did Ge₂Sb₂Te₅, the best-measured film, while one laboratory's films and two Te-rich glasses mostly read high. It followed the changes among bulk Ge–Ga–Se glasses, but among like tellurides it did worse than assuming none. Other temperatures are unchecked, and many such glasses soften or crystallise below 600 K.", "numerical_tests": "In tests on about ten chalcogenide cells, another k-point moved the value at 300 K by up to 4%, and the recommended 500 eV by about 1% at most. Leaving out the Born charges' forces lowered it by 2 to 6%. VASP's force constants, with our own sum, gave 7% more in one cell. Twice the atoms moved GeSe₂'s by −1 ± 3%.", "at_300_k_w_per_m_k": 0.149, "its_standard_error_over_the_cells": 0.003, "by_cell_at_300_k_w_per_m_k": {"1": 0.138, "2": 0.154, "3": 0.157, "4": 0.15, "5": 0.151, "6": 0.143}, "thermal_diffusivity_at_300_k_mm2_per_s": 0.121, "by_temperature_w_per_m_k": {"100 K": 0.125, "150 K": 0.136, "200 K": 0.143, "250 K": 0.146, "300 K": 0.149, "400 K": 0.151, "500 K": 0.153, "600 K": 0.154}}, "minimum_thermal_conductivity": {"method": "Cahill and Pohl's formula, for comparison, with the speeds of sound from Voigt's averages of VASP's r²SCAN+rVV10 elastic constants. For those a learned potential proposed how the ions follow a strain.", "known_error": "It reads high. For about 35 chalcogenides, the value at 300 K was a median 1.3 times the measured one, and 1.1 to 2.1 for eight in ten. Such cells' Young's moduli average about 14% under the measured ones, so the speeds are probably a little low.", "longitudinal_and_transverse_speeds_km_per_s": [2.5, 1.38], "at_300_k_w_per_m_k": 0.3, "at_high_temperature_w_per_m_k": 0.3}, "thermodynamics": {"method": "Our harmonic sums over the same r²SCAN+rVV10 modes of our DFT code, at constant volume.", "known_error": "They weren't checked against measurements. They leave out anharmonicity, expansion, the glass transition and the configurational entropy.", "heat_capacity_j_per_g_k": {"100 K": 0.21, "150 K": 0.261, "200 K": 0.294, "250 K": 0.314, "300 K": 0.326, "400 K": 0.341, "500 K": 0.348, "600 K": 0.353}, "vibrational_entropy_at_300_k_j_per_k_and_mole_of_atoms": 35.3, "zero_point_energy_mev_per_atom": 37.3}, "vibrations": {"method": "Our sums over the same harmonic r²SCAN+rVV10 modes and Allen–Feldman diffusivities of our DFT code, with the cells pooled. A participation ratio is 1 where all atoms share a mode's energy equally.", "known_error": "They weren't checked against measurements. In four cells of various glasses, VASP's wavenumbers agreed within about 5 cm⁻¹ (root mean square). So small a cell describes the lowest band poorly, and overstates a localised mode's participation ratio.", "columns": ["per cent of the modes", "their mean diffusivity in mm²/s", "per cent of the conductivity at 300 K", "their mean participation ratio at Γ", "per cent of the infrared intensity at Γ, by the Born charges of every cell"], "by_wavenumber_per_cm": {"0 to 50": [12.4, 0.337, 38.2, 0.32, 0.4], "50 to 100": [20.7, 0.173, 32.3, 0.36, 1.5], "100 to 150": [17.1, 0.104, 15.8, 0.36, 2.3], "150 to 200": [9.2, 0.033, 2.7, 0.16, 2.4], "200 to 250": [9.3, 0.014, 1.1, 0.08, 3.9], "250 to 300": [2.5, 0.007, 0.1, 0.05, 4.2], "300 to 350": [4.6, 0.019, 0.6, 0.06, 15.3], "350 to 400": [9.8, 0.076, 5.2, 0.13, 44.5], "400 to 450": [8.8, 0.053, 3.1, 0.12, 18.0], "450 to 500": [5.0, 0.026, 0.8, 0.08, 7.0], "500 to 550": [0.7, 0.002, 0.0, 0.03, 0.5]}}, "dielectric_response": {"method": "Perturbation theory in r²SCAN+rVV10 by our DFT code, on one shifted k-point, with the ions' part from the harmonic modes at Γ. One soft mode can dominate that part in a cell, so these are medians over every cell.", "known_error": "These weren't checked against measurements, and defect levels in a quenched cell's gap can inflate them. In 99 chalcogenide cells the electronic constant was a median 6% above that of a method in VASP, and the static one 9%. In cell 4, the program warned that the k-points may be too few for this response.", "electronic_dielectric_constant": 6.66, "static_dielectric_constant": 8.91, "mean_born_charges_e": {"As": -0.01, "Se": -1.31, "Si": 1.9, "Te": -0.75}}, "run_times": ["r²SCAN+rVV10 relaxation, perturbation theory with a field and Allen–Feldman sums in our DFT code, 6 runs (97 to 103 atoms): 702 to 1,017 s each on 16 vCPUs (AMD EPYC)."]}